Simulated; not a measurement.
{"formula": "Y3CoGa3Ge2", "space_group": "P-62m", "property": "magnetic moments under pressure", "method": {"name": "r²SCAN, from cells of slightly less and more volume with the shape and atoms relaxed, at 0 K", "program": "dft", "known_error": "In our tests of r²SCAN on three strongly magnetic metals, the net moment's fall with pressure was within 12% of the measured one in two of them, but three times too small in YFe₂, and in 29 crystals whose d ln m/d ln V was 1 or more, another meta-GGA found no magnetic order in half, and typically differed by a factor of two in the rest."}, "notes": ["The remaining notes are on the crystal's structure and ground state.", "r²SCAN puts the magnetic metals Cr, Fe and Co too low in energy beside many of their compounds, so one that has been made can seem unstable, most of all where that element is among its competing phases."], "caution": "The crystal's structure or ground state is in some doubt; see the notes after the results.", "values": {"log_moment_slope_with_log_volume": 12.4, "hydrostatic_bulk_modulus_GPa": 86.3}, "structure": {"cell": {"a": 6.935, "c": 4.12}, "sites": [["Y", "3f", 0.3987, 0, 0], ["Co", "1a", 0, 0, 0], ["Ga", "3g", 0.7734, 0, 0.5], ["Ge", "2d", "1/3", "2/3", 0.5]], "relaxed_in": "r²SCAN", "starting_structure": "a calculated one from the Alexandria database"}, "ground_state": {"method": "r²SCAN", "program": "dft", "energy_above_hull_meV_per_atom": 22, "magnetic_order": "antiferromagnetic", "kind_of_order_is_decided_in_this_method": false}, "notes_on_the_results": {"notes": ["With 2% less and more volume (steps of 0.02 in ln V), and the shape and atoms relaxed, in the same magnetic order, the pressure changes by +1.80 and −1.65 GPa, which is a bulk modulus of 86.3 GPa. Each 1% of volume changes a by 0.38% and c by 0.24%.", "The integral of the spin density's size, which is 0.10 μB per atom, changes by −29.04% when squeezed and by +20.53% when stretched, so d ln m/d ln V is 12.39.", "The remaining notes are on the crystal's structure and ground state.", "The magnetic order is undecided, since the lowest states are too close to rank with confidence. DFT often gives a metal weak moments that the real one lacks, so this one's may not be real."]}, "run_times": {"this_property": ["r²SCAN relaxation in a fixed cell, 6 runs (18 atoms, 294 k-points, spin-polarised): from 35 s (1 step) to 62 s (3 steps) on 16 vCPUs (AMD EPYC), summing to 4.9 min."]}}